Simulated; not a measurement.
{"property": "core-level binding energies and their shifts (XPS)", "surface": "β-Si₃N₄(0001) with 6.0 NH₂ and 6.0 NH per nm²", "species": "What this step leaves on the surface.", "step": "First ligand exchange, on β-Si₃N₄(0001) with 6.0 NH₂ and 6.0 NH per nm²: HfCp(NMe₂)₃ binds at N–H and loses Cp as CpH", "equation": "N–H* + HfCp(NMe₂)₃ → N–Hf(NMe₂)₃* + CpH", "notation": "A star marks what is bound to the surface. Cp is cyclopentadienyl and NMe₂ is dimethylamido.", "molecules": ["HfCp(NMe₂)₃, (cyclopentadienyl)tris(dimethylamido)hafnium", "CpH, cyclopentadiene"], "structure_from": "r²SCAN+rVV10 in our DFT code relaxed it, after a search with a learned potential. In that functional the step's energy is +0.24 eV, where a negative one is downhill. That doesn't show that the step occurs, and the product may have lower forms.", "series": ["Core levels after a step on several surfaces: HfCp(NMe₂)₃ binds at X–H and loses Cp as CpH, changing the surface", "Core levels after a step on β-Si₃N₄(0001) with 6.0 NH₂ and 6.0 NH per nm²: M(C₅H₅)(NMe₂)₃ binds at N–H and loses Cp as CpH, changing the central atom M", "Core levels after a step on β-Si₃N₄(0001) with 6.0 NH₂ and 6.0 NH per nm²: HfCp(NMe₂)₃ binds at N–H and loses L as HL, changing which ligand L reacts"], "slab": "The slab was cut from the bulk crystal, with five atomic planes. Its lowest layers are held at the bulk's places, and their cut bonds are capped with H. Its top was annealed with the learned potential PET-MAD-S 1.6, and r²SCAN+rVV10 then chose among several forms. Here its cell has 45 Si, 72 N, 62 H, Hf and 6 C in all, on 1.50 nm², which makes 0.67 of the added species per nm². The crystal's own narrow channels run straight through the slab, to its held back.", "definition": "A binding energy is the energy that takes one electron out of that atom's core shell, with the other electrons relaxed and the nuclei held, as in the main line of an X-ray photoelectron spectrum (XPS). It counts from the clean face's vacuum level, with the substrate's own lines held where they are on the clean face, as spectra are aligned in practice. A measured spectrum counts from the sample's Fermi level, and so lies several eV lower, so it's the distances between the lines here, the substrate's included, that compare with one. A shift is this line less the other, so that a positive one is a higher binding energy. Its initial-state part is the change in the depth of the shell's Kohn–Sham level without a hole, and its final-state part is the rest, which is negative where the hole is better screened. Satellites, multiplets and vibrations are left out.", "method": "Plane-wave PAW DFT in VASP 6.6.1, in r²SCAN, HSE06 and PBEsol, all on that one structure, with a cutoff of 450 eV, real-space projectors, Gaussian smearing of 0.05 eV, the Γ point, and the Coulomb kernel cut off across the vacuum. The PAW files are Si_GW, N_GW, H, Hf_sv_GW and C. Each energy is the difference of two self-consistent total energies, with and without the hole (ΔSCF). The hole is spherical and has no spin, and the rest of the core is frozen. The runs have no spin. The electron leaves the slab. Our own classical correction turns the thin slab, with a hole in every cell, into a thick solid with one hole. It treats the hole as a charge in a layered dielectric (after Komsa and Pasquarello, Phys. Rev. Lett. 110, 095505, 2013), whose permittivity is the slab's own answer to a field in r²SCAN. With a hole the bands' fillings are held, with few or no empty bands, so VASP's warnings of too few bands and of their order are expected. The energy is minimised until a step gains under 3 meV, or for at most 16 steps (twice, if those still gain over 30), in PBEsol from the ground state's orbitals, and then in each other functional from the last one's. That aims at the state which grows out of the ground state, though where the hole pulls an empty level down, electrons can drift into it. Charges are Bader's, from critic2, and count the hole's own. They're only a rough guide to a shift, since a hole makes its atom's basin swell, and the border between two atoms of one element moves easily. So a species' gain of Bader electrons overstates what the hole draws from the slab, most of all where its atom is bonded to the surface. A bond here is a distance within about 0.4 Å of the sum of two covalent radii.", "scale": "The calculation gives only differences, so each functional is made to match one measured line of each element, which no shift depends on: Hf 4f7/2 at 14.2 eV from the Fermi level in hafnium (as given by the X-Ray Data Booklet), with HSE06 made to match r²SCAN on HfCl4 gas instead; N 1s at 405.52 eV in NH3 gas (as given by Jana and Herbert, 2023); C 1s at 290.84 eV in CH4 gas (as given by Wang and Chong, 2025); Si 2p3/2 at 107.1 eV in SiH4 gas (our estimate from the 107.3 eV that Ozaki et al., 2016 give for Si 2p, which we take for the doublet's centre). ", "known_errors": "Our lab check was on OH, water and small molecules on oxides, half of them on TiO₂. r²SCAN missed 14 measured shifts between two lines of one element in one sample by 0.30 eV on average, or 11% of their mean size (HSE06 by 0.31 eV and PBEsol by 0.29 eV), and by 1.1 at most, and had the right sign in 14 of the 14 of 0.2 eV or more. It missed 4 distances between lines of unlike elements by 0.34 eV on average, or 0.16% (HSE06 by 0.26 eV and PBEsol by 0.53 eV), and by 0.5 at most. That met our own marks. It had no case like this one, with such a species on this sort of substrate, so these values' errors may be larger. A transition metal's own line in a compound is less sure: r²SCAN missed 6 measured shifts of Ti, Cr, Fe and Co between gases by 0.45 eV on average, or 18% (HSE06 by 0.30 eV). The scale of Hf is set in a metallic crystal, and carries over to other materials less well. On such scales r²SCAN's binding energies of gases were off from measurements by -0.1 to +0.1 eV for Sn, -1.2 to -0.3 eV for Ti, -1.1 to -0.3 eV for Cr, +0.3 to +0.4 eV for Fe and +0.2 to +0.9 eV for Co (at most 0.3%), and no other element was tested. A distance between such a line and another element's has that error too, and shifts between like compounds should be surer. On the molecules by which we chose the PAW files, r²SCAN's shifts differed on average from those of all-electron PySCF, whose whole core relaxes, by 0.04 eV for Hf (2%; 3 molecules; 0.25 eV in the final-state part alone), 0.04 eV for N (1%; 8 molecules; 0.02 eV in the final-state part alone), 0.05 eV for C (1%; 10 molecules; 0.03 eV in the final-state part alone) and 0.18 eV for Si (7%; 6 molecules; 0.11 eV in the final-state part alone). In tests on a few insulators and semiconductors, a line moved by 0.03 eV on average and 0.16 at most with the holes twice as far apart, at the same coverage (21 holes, in PBEsol); by 0.03 eV on average and 0.10 at most with a thicker slab (9 holes, in PBEsol); by 0.01 eV on average and 0.08 at most with a finer k-mesh (15 holes, in PBEsol); by 0.03 eV on average and 0.13 at most with a cutoff of 600 eV and exact projectors (9 holes, in r²SCAN). Between our thin slabs of one compound, the distance of the substrate's own lines from each other varies by up to about 0.4 eV (0.7 in SrTiO₃). No shift of a surface species from a free molecule was checked against measurements, and such a one also has the error of the face's vacuum level. The lines are for this coverage, and include the field of the species in the other cells. In three PBEsol tests outside metals, a quarter of the coverage moved a line by 0.14 to 0.37 eV, or 14 to 27% of the species' change to the vacuum level. A line also depends on its structure: bonds 0.02 Å shorter moved one molecule's Hf 4f by 0.22 eV.", "substrate": {"about": "Its own lines are of a hole on one atom near the clean slab's middle, which is only 4 Å under its outermost atoms, moved by their initial-state shifts to the mean of that element's atoms there.", "binding_energy_eV": {"Si 2p3/2": {"r²SCAN": 104.67, "HSE06": 104.68, "PBEsol": 104.55}, "N 1s": {"r²SCAN": 400.42, "HSE06": 400.44, "PBEsol": 400.55}}, "standard_deviation_of_those_atoms'_levels_in_r²SCAN_eV": {"Si": 0.05, "N": 0.1}, "electronic_permittivity_in_the_slab's_middle_in_r²SCAN": 4.1, "change_of_the_vacuum_level_from_the_clean_face's_in_r²SCAN_eV": 0.59}, "lines": [{"line": "Hf 4f7/2", "atom": "Hf1", "which_is": "Hf in C6H18HfN3, bonded to 3 N, and to 2 N of the surface", "atoms_like_it_with_itself": 1, "bond_lengths_ang": {"N": [2.06, 2.06, 2.12], "surface N": [2.12, 2.62]}, "height_over_the_clean_face's_outermost_heavy_atom_ang": 1.6, "binding_energy_eV": {"r²SCAN": 19.17, "HSE06": 19.16, "PBEsol": 18.85}, "shifts": [{"from": "free HfCp(NMe2)3's Hf bonded to 3 N and 5 C", "eV": {"r²SCAN": -1.28, "HSE06": -1.23, "PBEsol": -1.32}, "initial-state_part_in_r²SCAN_eV": -0.53, "final-state_part_in_r²SCAN_eV": -0.75}], "in_r²SCAN": {"bader_charge_without_and_with_the_hole_e": [2.4, 2.39], "species'_gain_of_bader_electrons_with_the_hole": 0.33, "correction_for_the_hole's_images_already_included_eV": 2.42}}, {"line": "N 1s", "atom": "N2", "which_is": "N in C6H18HfN3, bonded to 2 C and Hf", "atoms_like_it_with_itself": 3, "bond_lengths_ang": {"C": [1.45, 1.46], "Hf": [2.12]}, "hydrogen_bonds": ["accepted from N, 2.14 Å from the H"], "height_over_the_clean_face's_outermost_heavy_atom_ang": 2.4, "binding_energy_eV": {"r²SCAN": 401.34, "HSE06": 401.37, "PBEsol": 401.51}, "shifts": [{"from": "the substrate's own line", "eV": {"r²SCAN": 0.92, "HSE06": 0.93, "PBEsol": 0.96}, "initial-state_part_in_r²SCAN_eV": 0.57, "final-state_part_in_r²SCAN_eV": 0.35}, {"from": "free HfCp(NMe2)3's N bonded to 2 C and Hf (the mean of 3 such atoms, at 402.88 eV in r²SCAN, which lie from 402.71 to 402.98)", "eV": {"r²SCAN": -1.54, "HSE06": -1.5, "PBEsol": -1.57}, "initial-state_part_in_r²SCAN_eV": -0.78, "final-state_part_in_r²SCAN_eV": -0.76}], "in_r²SCAN": {"bader_charge_without_and_with_the_hole_e": [-1.29, -1.2], "species'_gain_of_bader_electrons_with_the_hole": 0.16, "range_of_the_like_atoms'_initial-state_shifts_from_this_one_eV": [-0.23, 0.12], "correction_for_the_hole's_images_already_included_eV": 2.47}}, {"line": "C 1s", "atom": "C3", "which_is": "C in C6H18HfN3, bonded to 3 H and N", "atoms_like_it_with_itself": 6, "bond_lengths_ang": {"H": [1.09, 1.1, 1.1], "N": [1.46]}, "height_over_the_clean_face's_outermost_heavy_atom_ang": 3.2, "binding_energy_eV": {"r²SCAN": 289.22, "HSE06": 289.23, "PBEsol": 289.21}, "shifts": [{"from": "free HfCp(NMe2)3's C bonded to 3 H and N", "eV": {"r²SCAN": -1.53, "HSE06": -1.54, "PBEsol": -1.52}, "initial-state_part_in_r²SCAN_eV": -0.79, "final-state_part_in_r²SCAN_eV": -0.74}], "in_r²SCAN": {"bader_charge_without_and_with_the_hole_e": [0.36, -0.77], "species'_gain_of_bader_electrons_with_the_hole": 0.11, "range_of_the_like_atoms'_initial-state_shifts_from_this_one_eV": [-0.09, 0.31], "correction_for_the_hole's_images_already_included_eV": 2.54}}, {"line": "N 1s", "atom": "N4", "which_is": "surface N bonded to 2 H and Si, and to Hf of the species", "atoms_like_it_with_itself": 1, "bond_lengths_ang": {"H": [1.01, 1.02], "Si": [1.76], "species Hf": [2.62]}, "height_over_the_clean_face's_outermost_heavy_atom_ang": 0.2, "binding_energy_eV": {"r²SCAN": 402.62, "HSE06": 402.65, "PBEsol": 402.57}, "shifts": [{"from": "the substrate's own line", "eV": {"r²SCAN": 2.2, "HSE06": 2.21, "PBEsol": 2.02}, "initial-state_part_in_r²SCAN_eV": 1.49, "final-state_part_in_r²SCAN_eV": 0.71}], "in_r²SCAN": {"bader_charge_without_and_with_the_hole_e": [-1.62, -1.44], "correction_for_the_hole's_images_already_included_eV": 2.22}}, {"line": "N 1s", "atom": "N5", "which_is": "surface N bonded to H and Si, and to Hf of the species", "atoms_like_it_with_itself": 1, "bond_lengths_ang": {"H": [1.01], "Si": [1.7], "species Hf": [2.12]}, "hydrogen_bonds": ["accepted from N, 2.23 Å from the H"], "height_over_the_clean_face's_outermost_heavy_atom_ang": 0.1, "binding_energy_eV": {"r²SCAN": 400.25, "HSE06": 400.29, "PBEsol": 400.39}, "shifts": [{"from": "the substrate's own line", "eV": {"r²SCAN": -0.17, "HSE06": -0.15, "PBEsol": -0.16}, "initial-state_part_in_r²SCAN_eV": -0.24, "final-state_part_in_r²SCAN_eV": 0.07}], "in_r²SCAN": {"bader_charge_without_and_with_the_hole_e": [-1.8, -1.48], "correction_for_the_hole's_images_already_included_eV": 2.24}}], "agreement_of_the_functionals": {"shifts_whose_sign_they_agree_on": 6, "shifts_whose_sign_they_disagree_on": 0, "their_mean_span": "0.07 eV, or 6% of the shifts' mean size"}, "clean_face's_top_atoms'_binding_energies_in_r²SCAN_eV": ["N bonded to 2 H and Si, 0.0 Å deep: 402.16", "N bonded to H and 2 Si, 1.5 Å deep: 400.95", "N bonded to 3 Si, 1.2 Å deep: 400.59", "N bonded to 3 Si, 2.9 Å deep: 400.64"], "structure": {"about": "In Å, with z along the outward normal. The atoms with lines are numbered, and the rest of the species and the slab's nearest atoms follow.", "cell_ang": [[13.158, 0.0, 0.0], [-6.579, 11.395, 0.0], [0.0, 0.0, 24.0]], "atoms": ["Hf1 0.00 0.00 0.00", "N2 1.92 -0.25 0.86", "C3 2.61 0.81 1.58", "N4 0.71 -2.09 -1.41", "N5 -0.80 1.26 -1.50", "C -1.16 -2.60 1.28", "N -1.42 -1.28 0.75", "C -2.71 -0.79 1.18", "H -1.26 -2.63 2.38", "H -1.87 -3.35 0.88", "H -0.15 -2.94 1.04", "H -2.93 0.18 0.73", "H -3.52 -1.48 0.89", "H -2.76 -0.68 2.28", "C -0.48 1.16 2.76", "N -0.45 1.49 1.35", "C -0.61 2.91 1.18", "H -0.36 0.08 2.91", "H 0.32 1.66 3.32", "H -1.43 1.46 3.22", "H 0.20 3.48 1.68", "H -0.59 3.18 0.12", "H -1.55 3.27 1.62", "C 2.68 -1.47 1.02", "H 2.94 -1.63 2.07", "H 2.11 -2.36 0.71", "H 3.63 -1.47 0.46", "H 2.10 1.76 1.45", "H 3.65 0.93 1.24", "H 2.66 0.59 2.66", "H 1.69 -2.24 -1.20", "H -1.57 1.89 -1.30", "H 0.24 -2.98 -1.27", "Si 0.05 1.49 -2.95", "Si 0.44 -1.43 -3.02", "H 2.87 0.82 -0.73", "H -3.92 -2.77 -0.76", "H -1.61 -0.61 -2.40", "H 0.72 4.36 -1.40", "H 5.31 -1.42 -1.25", "H -2.44 -2.25 -1.31", "N 1.13 0.13 -2.84", "N -3.37 -2.53 -1.57", "N -1.25 -1.28 -3.08", "H 3.61 -1.75 -2.23", "H 4.25 1.47 -1.45", "N 3.28 1.22 -1.57", "H -3.49 1.95 -2.36", "N 1.07 2.86 -3.05", "N -0.86 1.54 -4.44", "N 5.66 -2.32 -1.55", "N 0.88 -2.29 -4.45", "H 1.83 -4.76 -2.35", "H 4.25 -6.22 -1.39"]}, "run_times": ["the ground state of a slab in VASP, in PBEsol and then r²SCAN and then HSE06, with its answer to a field (186 atoms): 3,186 s on 16 vCPUs (AMD EPYC).", "a core hole of a slab in VASP, in PBEsol and then r²SCAN and then HSE06, 5 runs (186 atoms): 1,163 to 2,009 s each on 16 vCPUs (AMD EPYC)."]}